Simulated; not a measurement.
{"material": "VAu₂ on Ge(111)", "family": "metallic compounds on silicon and germanium", "design": {"semiconductor": "Ge", "face": "(111)", "contact": "VAu2"}, "name": "VAu₂ on Ge(111)", "semiconductor": "Ge", "semiconductor_face": "(111)", "contact": "VAu2", "contact_structure": "relaxed from COD 1510476", "contact_space_group": "Cmcm", "spin": "none, so any magnetic order is left out", "terminating_element": null, "segregated_element": null, "method": "Periodic cells of alternating semiconductor and contact, each with two interfaces and its own orientation of the contact, which takes the strain. The learned potential PET-MAD chose each cell's endings and arrangement. Our DFT code then relaxed all but the semiconductor's middle in r²SCAN (PAW, 480 eV). A barrier joins r²SCAN's Fermi level to the bulk's HSE06 band edges through the electrostatic potential in that middle, with spin–orbit coupling in the valence edge. It and the interface energy are means of the cell's two interfaces. The interface energy is against the bulk semiconductor and the strained contact, whose strain energy is the learned potential's, at the chemical potentials given, which are in the middle of any range that is left free, and against the pure element for any added atoms. That with no reservoir has each cell at the potentials that favour it least, of those that the two crystals allow. A relaxation has settled once its forces are under 0.12 eV/Å and the next step promises under 0.03 eV, or once they are under 0.35 eV/Å and two steps have gained under 0.03 eV.", "check_against_measurements": {"summary": "This method failed its comparison with measurements on such contacts. Against published barriers of 12 compound contacts on Si and Ge, half of them sputtered nitrides and most with one reading, it was 0.30 eV off (root mean square). The difference between two contacts was 0.36 eV off, which is worse than the 0.26 eV of predicting none, and had the right sign in only 7 of 18 pairs that differ by 0.2 eV or more. Three of the nitrides, including the worst miss, had an amorphous layer at the interface, which the calculation lacks, but it fails without them too. SiGe and interface energies are unchecked. So these values are this method's, and aren't known to be a real contact's.", "properties": {}}, "known_limit": "In the comparison with measurements, six of the seven contacts on Ge whose electron barriers were calculated under 0.35 eV measure 0.49 to 0.60 eV. So a low calculated electron barrier on Ge, or a high one for holes, is probably not a real contact's.", "notes": ["every interface is clean and at 0 K; the search lets the outer 3 to 4 Å of each crystal mix, which for a reactive metal can take up most or all of the contact, as that may be only 11 Å thick", "the search is short and can miss the lowest arrangement, and the barriers have no image lowering or band bending", "the k-mesh is shifted to leave out the zone's centre, so states at a band's very edge aren't sampled; a negative barrier means that the Fermi level lies in the band, and its size is rough", "VASP supplied the band edges' small steps from the k-mesh to the true extrema, and the spin–orbit shift"], "caution": "Some of these results are doubtful; see the notes after them.", "electron_barrier_eV": 0.64, "hole_barrier_eV": 0.01, "hse06_band_gap_eV": 0.65, "interface_energy_J_per_m2": 0.59, "interface_energy_with_no_reservoir_J_per_m2": 0.59, "values_are": "means over the cells", "cells_without_a_result": 0, "barrier_standard_error_eV": 0.08, "barrier_standard_error_is": "from the 0.14 eV by which such a contact's cells usually scatter", "chemical_potentials_against_the_elements_eV": {"Ge": 0.0, "V": 0.02, "Au": 0.02}, "cells": [{"contact_face": "(100)", "contact_strains_percent": [4.5, -1.9], "area_angstrom2": 69.7, "formula": "Au42Ge75V18", "electron_barrier_eV": 0.68, "hole_barrier_eV": -0.03, "interface_energy_J_per_m2": 0.6, "k_mesh": [4, 4, 1], "largest_force_eV_per_angstrom": 0.077, "relaxation_settled": true, "thickest_mixed_layer_angstrom": 1.6, "contact_atoms": 60, "contact_atoms_over_3.6_angstrom_from_the_semiconductors": 39, "structure_from_the_learned_potential": {"lattice_angstrom": [[0.0, 6.951, 0.0], [-10.033, -3.476, 0.0], [2.274, -2.455, 39.271]], "species": ["V", "V", "V", "V", "V", "V", "Au", "Au", "Au", "Au", "Au", "Au", "Au", "Au", "Au", "Au", "Au", "Au", "Ge", "Ge", "Ge", "Ge", "Ge", "Ge", "Ge", "Ge", "Ge", "Ge", "Ge", "Ge", "Ge", "Ge", "Ge", "Ge", "Ge", "Ge", "Ge", "Ge", "Ge", "Ge", "Ge", "Ge", "Ge", "Ge", "Ge", "Ge", "Ge", "Ge", "Ge", "Ge", "Ge", "Ge", "Ge", "Ge", "Ge", "Ge", "Ge", "Ge", "Ge", "Ge", "Ge", "Ge", "Ge", "Ge", "Ge", "Ge", "Ge", "Ge", "Ge", "Ge", "Ge", "Ge", "Ge", "Ge", "Ge", "Ge", "Ge", "Ge", "Ge", "Ge", "Ge", "Ge", "Ge", "Ge", "Ge", "Ge", "Ge", "Ge", "Ge", "Au", "Au", "Ge", "Ge", "Au", "Au", "Au", "Au", "Ge", "Ge", "V", "V", "V", "V", "V", "V", "Au", "Au", "Au", "Au", "Au", "Au", "Au", "Au", "Au", "Au", "Au", "Au", "V", "V", "V", "V", "V", "V", "Au", "Au", "Au", "Au", "Au", "Au", "Au", "Au", "Au", "Au", "Au", "Au"], "cartesian_positions_angstrom": [[-9.898, -1.268, -17.157], [-4.102, 2.471, -17.158], [-6.536, 2.219, -17.132], [-7.472, -1.014, -17.133], [-3.196, 5.688, -17.11], [-0.768, 5.945, -17.094], [-8.513, 3.763, -15.785], [-5.506, 4.394, -15.8], [-1.798, 3.75, -15.764], [-8.872, 0.869, -15.753], [-5.136, 0.334, -15.754], [-2.186, 0.919, -15.747], [-3.993, 2.572, -14.336], [-10.021, -1.35, -14.331], [-3.404, 5.576, -14.298], [-0.574, 6.042, -14.282], [-6.843, 2.125, -14.271], [-7.165, -0.926, -14.272], [-2.008, 5.743, -12.047], [-7.964, 2.287, -12.006], [-6.06, -1.17, -12.005], [-4.008, 2.353, -11.897], [-10.018, -1.125, -11.894], [-10.006, 3.467, -11.198], [-4.021, -0.003, -11.189], [-6.023, 3.498, -11.068], [-1.996, 3.479, -11.064], [-8.009, 0.016, -11.049], [-10.03, 3.458, -8.68], [-4.006, -0.008, -8.679], [-1.999, 3.486, -8.606], [-6.023, 3.489, -8.605], [-8.017, 0.009, -8.591], [-1.999, 1.15, -7.806], [-5.999, 1.162, -7.788], [-8.041, -2.319, -7.786], [-4.011, 4.644, -7.783], [-10.026, 1.166, -7.777], [-8.027, -2.317, -5.325], [-4.013, 4.634, -5.325], [-6.02, 1.158, -5.325], [0.0, 4.634, -5.325], [-2.007, 1.158, -5.325], [-6.02, -1.158, -4.506], [-2.007, 5.793, -4.506], [-4.013, 2.317, -4.506], [-8.027, 2.317, -4.506], [0.0, 2.317, -4.506], [-6.02, -1.158, -2.048], [-2.007, 5.793, -2.048], [-4.013, 2.317, -2.048], [-8.027, 2.317, -2.048], [0.0, 2.317, -2.048], [-4.013, 0.0, -1.229], [0.0, 6.951, -1.229], [-2.007, 3.476, -1.229], [-6.02, 3.476, -1.229], [-8.027, 0.0, -1.229], [-4.013, 0.0, 1.229], [0.0, 6.951, 1.229], [-2.007, 3.476, 1.229], [-6.02, 3.476, 1.229], [-8.027, 0.0, 1.229], [-2.007, 1.158, 2.048], [-8.027, -2.317, 2.048], [0.0, 4.634, 2.048], [-4.013, 4.634, 2.048], [-6.02, 1.158, 2.048], [-2.007, 1.158, 4.506], [-8.027, -2.317, 4.506], [0.0, 4.634, 4.506], [-4.013, 4.634, 4.506], [-6.02, 1.158, 4.506], [0.0, 2.317, 5.325], [-6.02, -1.158, 5.325], [-8.027, 2.317, 5.325], [-2.007, 5.793, 5.325], [-4.013, 2.317, 5.325], [-9.964, -1.193, 7.697], [-1.955, 5.822, 7.787], [-4.005, 2.286, 7.816], [-6.066, -1.146, 7.828], [-8.08, 2.334, 7.861], [-1.926, 3.457, 8.441], [-4.015, -0.061, 8.634], [-8.074, 0.019, 8.692], [-6.002, 3.467, 8.671], [-0.05, 0.078, 8.783], [-1.35, 3.184, 10.782], [-8.759, 0.141, 11.035], [-0.907, 0.557, 11.123], [-4.131, -0.227, 11.121], [-5.522, 3.421, 11.131], [-2.89, 4.75, 12.189], [-6.25, 1.245, 12.217], [-3.24, 1.947, 12.207], [-6.523, -1.486, 12.256], [-9.791, 2.112, 12.54], [-9.03, -2.043, 12.631], [-0.673, 3.207, 13.21], [-5.144, 3.473, 13.612], [-7.594, 3.146, 13.663], [-1.937, -0.041, 13.66], [-4.24, -0.277, 13.667], [-8.355, 0.324, 13.759], [-2.877, 4.756, 14.989], [-3.222, 1.901, 14.994], [-6.561, -1.604, 15.053], [-6.108, 1.369, 15.071], [-9.571, -2.031, 15.101], [-0.05, 5.319, 15.125], [-1.211, 3.079, 16.561], [-7.896, 3.115, 16.476], [-4.47, -0.385, 16.523], [-1.616, 0.159, 16.525], [-8.262, 0.17, 16.515], [-4.93, 3.603, 16.516], [-3.443, 1.81, 17.89], [-0.142, 5.258, 17.904], [-6.809, -1.681, 17.879], [-9.326, -1.997, 17.91], [-5.992, 1.438, 17.886], [-2.66, 4.912, 17.9], [-1.174, 3.12, 19.301], [-7.881, 3.104, 19.234], [-4.528, -0.372, 19.262], [-1.576, 0.129, 19.272], [-8.269, 0.144, 19.261], [-4.955, 3.611, 19.26], [-9.539, -2.098, 20.738], [-6.207, 1.367, 20.72], [-2.884, 4.834, 20.744], [-9.925, 1.876, 20.751], [-6.597, -1.587, 20.744], [-3.262, 1.875, 20.709]]}, "structure_relaxed_in_r2scan": {"lattice_angstrom": [[0.0, 6.951, 0.0], [-10.033, -3.476, 0.0], [2.289, -2.508, 39.109]], "species": ["V", "V", "V", "V", "V", "V", "Au", "Au", "Au", "Au", "Au", "Au", "Au", "Au", "Au", "Au", "Au", "Au", "Ge", "Ge", "Ge", "Ge", "Ge", "Ge", "Ge", "Ge", "Ge", "Ge", "Ge", "Ge", "Ge", "Ge", "Ge", "Ge", "Ge", "Ge", "Ge", "Ge", "Ge", "Ge", "Ge", "Ge", "Ge", "Ge", "Ge", "Ge", "Ge", "Ge", "Ge", "Ge", "Ge", "Ge", "Ge", "Ge", "Ge", "Ge", "Ge", "Ge", "Ge", "Ge", "Ge", "Ge", "Ge", "Ge", "Ge", "Ge", "Ge", "Ge", "Ge", "Ge", "Ge", "Ge", "Ge", "Ge", "Ge", "Ge", "Ge", "Ge", "Ge", "Ge", "Ge", "Ge", "Ge", "Ge", "Ge", "Ge", "Ge", "Ge", "Ge", "Au", "Au", "Ge", "Ge", "Au", "Au", "Au", "Au", "Ge", "Ge", "V", "V", "V", "V", "V", "V", "Au", "Au", "Au", "Au", "Au", "Au", "Au", "Au", "Au", "Au", "Au", "Au", "V", "V", "V", "V", "V", "V", "Au", "Au", "Au", "Au", "Au", "Au", "Au", "Au", "Au", "Au", "Au", "Au"], "cartesian_positions_angstrom": [[-9.926, -1.201, -17.082], [-4.107, 2.499, -17.081], [-6.555, 2.291, -17.024], [-7.473, -0.992, -17.013], [-3.194, 5.784, -17.031], [-0.805, 5.952, -17.005], [-8.524, 3.831, -15.696], [-5.503, 4.419, -15.689], [-1.87, 3.809, -15.732], [-8.863, 0.921, -15.698], [-5.156, 0.369, -15.704], [-2.124, 0.962, -15.714], [-3.978, 2.562, -14.317], [-10.052, -1.247, -14.323], [-3.41, 5.68, -14.215], [-0.549, 6.065, -14.194], [-6.84, 2.165, -14.178], [-7.188, -0.85, -14.166], [-2.024, 5.734, -11.968], [-7.991, 2.293, -11.927], [-6.055, -1.176, -11.932], [-3.999, 2.346, -11.883], [-10.053, -1.144, -11.884], [-10.023, 3.472, -11.157], [-4.032, 0.01, -11.157], [-6.005, 3.48, -11.061], [-2.005, 3.458, -11.032], [-8.055, -0.006, -11.052], [-10.032, 3.442, -8.64], [-4.01, -0.021, -8.645], [-2.001, 3.474, -8.582], [-6.024, 3.479, -8.585], [-8.019, -0.002, -8.576], [-2.003, 1.137, -7.812], [-6.005, 1.15, -7.797], [-8.038, -2.331, -7.796], [-4.008, 4.63, -7.786], [-10.032, 1.147, -7.779], [-8.027, -2.317, -5.325], [-4.013, 4.634, -5.325], [-6.02, 1.158, -5.325], [0.0, 4.634, -5.325], [-2.007, 1.158, -5.325], [-6.02, -1.158, -4.506], [-2.007, 5.793, -4.506], [-4.013, 2.317, -4.506], [-8.027, 2.317, -4.506], [0.0, 2.317, -4.506], [-6.02, -1.158, -2.048], [-2.007, 5.793, -2.048], [-4.013, 2.317, -2.048], [-8.027, 2.317, -2.048], [0.0, 2.317, -2.048], [-4.013, 0.0, -1.229], [0.0, 6.951, -1.229], [-2.007, 3.476, -1.229], [-6.02, 3.476, -1.229], [-8.027, 0.0, -1.229], [-4.013, 0.0, 1.229], [0.0, 6.951, 1.229], [-2.007, 3.476, 1.229], [-6.02, 3.476, 1.229], [-8.027, 0.0, 1.229], [-2.007, 1.158, 2.048], [-8.027, -2.317, 2.048], [0.0, 4.634, 2.048], [-4.013, 4.634, 2.048], [-6.02, 1.158, 2.048], [-2.007, 1.158, 4.506], [-8.027, -2.317, 4.506], [0.0, 4.634, 4.506], [-4.013, 4.634, 4.506], [-6.02, 1.158, 4.506], [0.0, 2.317, 5.325], [-6.02, -1.158, 5.325], [-8.027, 2.317, 5.325], [-2.007, 5.793, 5.325], [-4.013, 2.317, 5.325], [-9.982, -1.188, 7.694], [-1.967, 5.821, 7.796], [-3.999, 2.298, 7.824], [-6.077, -1.142, 7.827], [-8.09, 2.337, 7.854], [-1.928, 3.457, 8.477], [-4.027, -0.057, 8.626], [-8.09, 0.019, 8.65], [-6.005, 3.464, 8.647], [-0.055, 0.074, 8.746], [-1.306, 3.118, 10.813], [-8.678, 0.103, 11.019], [-0.879, 0.49, 11.106], [-4.181, -0.21, 11.118], [-5.542, 3.432, 11.113], [-3.014, 4.702, 12.206], [-6.208, 1.262, 12.232], [-3.192, 1.915, 12.242], [-6.499, -1.486, 12.286], [-9.734, 2.095, 12.442], [-9.059, -2.003, 12.628], [-0.65, 3.306, 13.247], [-5.117, 3.486, 13.631], [-7.574, 3.17, 13.62], [-1.93, -0.098, 13.592], [-4.291, -0.304, 13.673], [-8.324, 0.329, 13.751], [-2.866, 4.76, 14.989], [-3.215, 1.846, 14.991], [-6.576, -1.595, 15.045], [-6.106, 1.38, 15.058], [-9.554, -2.027, 15.079], [-0.018, 5.363, 15.051], [-1.192, 3.098, 16.506], [-7.893, 3.116, 16.442], [-4.484, -0.397, 16.496], [-1.581, 0.158, 16.487], [-8.247, 0.195, 16.49], [-4.915, 3.607, 16.486], [-3.462, 1.779, 17.849], [-0.132, 5.25, 17.853], [-6.802, -1.689, 17.839], [-9.301, -1.967, 17.858], [-5.97, 1.456, 17.848], [-2.633, 4.94, 17.842], [-1.179, 3.123, 19.229], [-7.865, 3.107, 19.17], [-4.526, -0.365, 19.226], [-1.577, 0.138, 19.204], [-8.246, 0.143, 19.217], [-4.926, 3.602, 19.216], [-9.546, -2.098, 20.636], [-6.204, 1.372, 20.663], [-2.871, 4.853, 20.66], [-9.912, 1.877, 20.647], [-6.58, -1.612, 20.667], [-3.236, 1.879, 20.666]]}}, {"contact_face": "(110)", "contact_strains_percent": [4.6, -1.5], "area_angstrom2": 69.7, "formula": "Au44Ge74V18", "electron_barrier_eV": 0.63, "hole_barrier_eV": 0.03, "interface_energy_J_per_m2": 0.54, "k_mesh": [4, 4, 1], "largest_force_eV_per_angstrom": 0.097, "relaxation_settled": true, "thickest_mixed_layer_angstrom": 0.2, "contact_atoms": 62, "contact_atoms_over_3.6_angstrom_from_the_semiconductors": 43, "structure_from_the_learned_potential": {"lattice_angstrom": [[0.0, 6.951, 0.0], [-10.033, -3.476, 0.0], [0.635, 0.131, 39.424]], "species": ["V", "V", "V", "Au", "Au", "Au", "Au", "Au", "Au", "Au", "Au", "Au", "Au", "Ge", "Ge", "Ge", "Ge", "Ge", "Ge", "Ge", "Ge", "Ge", "Ge", "Ge", "Ge", "Ge", "Ge", "Ge", "Ge", "Ge", "Ge", "Ge", "Ge", "Ge", "Ge", "Ge", "Ge", "Ge", "Ge", "Ge", "Ge", "Ge", "Ge", "Ge", "Ge", "Ge", "Ge", "Ge", "Ge", "Ge", "Ge", "Ge", "Ge", "Ge", "Ge", "Ge", "Ge", "Ge", "Ge", "Ge", "Ge", "Ge", "Ge", "Ge", "Ge", "Ge", "Ge", "Ge", "Ge", "Ge", "Ge", "Ge", "Ge", "Ge", "Ge", "Ge", "Ge", "Ge", "Ge", "Ge", "Ge", "Ge", "Ge", "Au", "Ge", "Ge", "Ge", "Ge", "Au", "Au", "Au", "Au", "Au", "Au", "V", "V", "Au", "V", "Au", "Au", "Au", "Au", "Au", "V", "V", "V", "Au", "Au", "Au", "Au", "Au", "Au", "V", "V", "V", "Au", "Au", "Au", "Au", "Au", "Au", "V", "V", "V", "Au", "Au", "Au", "Au", "Au", "Au", "V", "V", "V", "Au", "Au", "Au"], "cartesian_positions_angstrom": [[-5.221, 0.125, -16.047], [-1.904, 3.662, -15.988], [-8.619, 3.716, -15.919], [-5.524, 4.429, -15.983], [-9.013, 0.986, -15.965], [-2.273, 1.003, -15.974], [-0.691, 6.116, -14.533], [-0.099, 2.132, -14.454], [-7.369, -1.012, -14.591], [-3.974, 2.594, -14.491], [-3.326, 5.35, -14.405], [-7.048, 2.286, -14.355], [-5.149, 0.346, -13.492], [-1.997, 5.722, -12.123], [-7.95, 2.297, -12.034], [-10.003, -1.187, -12.002], [-3.974, 2.326, -11.952], [-6.067, -1.228, -11.778], [-10.006, 3.431, -11.218], [-1.95, 3.461, -11.135], [-8.054, 0.009, -11.08], [-3.918, -0.034, -11.041], [-5.988, 3.398, -11.042], [-10.024, 3.462, -8.7], [-1.989, 3.475, -8.653], [-8.047, 0.012, -8.613], [-3.999, 0.005, -8.579], [-6.016, 3.489, -8.588], [-1.974, 1.161, -7.797], [-8.043, -2.315, -7.794], [-0.01, 4.65, -7.784], [-6.027, 1.161, -7.784], [-3.992, 4.628, -7.782], [-8.027, -2.317, -5.325], [-4.013, 4.634, -5.325], [-6.02, 1.158, -5.325], [0.0, 4.634, -5.325], [-2.007, 1.158, -5.325], [-6.02, -1.158, -4.506], [-2.007, 5.793, -4.506], [-4.013, 2.317, -4.506], [-8.027, 2.317, -4.506], [0.0, 2.317, -4.506], [-6.02, -1.158, -2.048], [-2.007, 5.793, -2.048], [-4.013, 2.317, -2.048], [-8.027, 2.317, -2.048], [0.0, 2.317, -2.048], [-4.013, 0.0, -1.229], [0.0, 6.951, -1.229], [-2.007, 3.476, -1.229], [-6.02, 3.476, -1.229], [-8.027, 0.0, -1.229], [-4.013, 0.0, 1.229], [0.0, 6.951, 1.229], [-2.007, 3.476, 1.229], [-6.02, 3.476, 1.229], [-8.027, 0.0, 1.229], [-2.007, 1.158, 2.048], [-8.027, -2.317, 2.048], [0.0, 4.634, 2.048], [-4.013, 4.634, 2.048], [-6.02, 1.158, 2.048], [-2.007, 1.158, 4.506], [-8.027, -2.317, 4.506], [0.0, 4.634, 4.506], [-4.013, 4.634, 4.506], [-6.02, 1.158, 4.506], [0.0, 2.317, 5.325], [-6.02, -1.158, 5.325], [-8.027, 2.317, 5.325], [-2.007, 5.793, 5.325], [-4.013, 2.317, 5.325], [-6.048, -1.179, 7.761], [-4.029, 2.339, 7.748], [-7.984, 2.302, 7.799], [-0.009, 2.315, 7.799], [-2.048, 5.824, 7.876], [-8.039, -0.03, 8.608], [-2.024, 3.48, 8.624], [-5.979, 3.491, 8.662], [-9.98, 3.466, 8.646], [-4.147, 0.062, 8.674], [-5.024, 3.206, 10.917], [-5.131, 0.473, 10.995], [-8.085, -0.226, 11.105], [-9.489, 3.46, 11.078], [-2.282, 3.65, 11.076], [-7.332, 2.087, 11.989], [-0.474, 2.011, 12.085], [-3.813, 5.476, 12.151], [-10.076, 1.313, 12.315], [-6.69, -1.998, 12.415], [-3.2, 1.506, 12.472], [-8.935, 3.727, 13.644], [-5.462, 0.328, 13.638], [-1.713, -0.496, 13.781], [-2.192, 3.806, 13.743], [-5.177, 2.99, 13.843], [-8.491, -0.548, 13.922], [-7.583, 1.798, 14.932], [-0.915, 1.794, 15.012], [-4.232, 5.281, 15.006], [-7.103, 4.483, 15.132], [-3.786, 1.011, 15.097], [-0.424, 4.481, 15.116], [-9.339, 3.368, 16.353], [-6.024, -0.089, 16.34], [-2.673, 3.379, 16.391], [-8.718, -0.682, 16.678], [-5.392, 2.803, 16.648], [-2.027, 6.296, 16.619], [-7.606, 1.69, 17.906], [-4.248, 5.18, 17.914], [-0.912, 1.694, 17.921], [-0.475, 4.392, 17.974], [-7.163, 4.379, 18.003], [-3.819, 0.917, 17.958], [-9.616, 3.191, 19.216], [-6.289, -0.28, 19.205], [-2.95, 3.19, 19.228], [-2.509, 5.888, 19.273], [-9.191, -1.067, 19.306], [-5.849, 2.416, 19.312], [-1.378, 1.273, 20.575], [-8.052, 1.294, 20.59], [-4.722, 4.782, 20.584], [-0.747, 4.231, 20.789], [-7.423, 4.196, 20.852], [-4.118, 0.795, 20.78], [-9.62, 3.118, 22.167], [-6.3, -0.405, 22.144], [-2.921, 3.12, 22.148], [-2.504, 5.848, 22.131], [-9.224, -1.131, 22.147], [-5.897, 2.3, 22.276]]}, "structure_relaxed_in_r2scan": {"lattice_angstrom": [[0.0, 6.951, 0.0], [-10.033, -3.476, 0.0], [0.713, 0.163, 39.232]], "species": ["V", "V", "V", "Au", "Au", "Au", "Au", "Au", "Au", "Au", "Au", "Au", "Au", "Ge", "Ge", "Ge", "Ge", "Ge", "Ge", "Ge", "Ge", "Ge", "Ge", "Ge", "Ge", "Ge", "Ge", "Ge", "Ge", "Ge", "Ge", "Ge", "Ge", "Ge", "Ge", "Ge", "Ge", "Ge", "Ge", "Ge", "Ge", "Ge", "Ge", "Ge", "Ge", "Ge", "Ge", "Ge", "Ge", "Ge", "Ge", "Ge", "Ge", "Ge", "Ge", "Ge", "Ge", "Ge", "Ge", "Ge", "Ge", "Ge", "Ge", "Ge", "Ge", "Ge", "Ge", "Ge", "Ge", "Ge", "Ge", "Ge", "Ge", "Ge", "Ge", "Ge", "Ge", "Ge", "Ge", "Ge", "Ge", "Ge", "Ge", "Au", "Ge", "Ge", "Ge", "Ge", "Au", "Au", "Au", "Au", "Au", "Au", "V", "V", "Au", "V", "Au", "Au", "Au", "Au", "Au", "V", "V", "V", "Au", "Au", "Au", "Au", "Au", "Au", "V", "V", "V", "Au", "Au", "Au", "Au", "Au", "Au", "V", "V", "V", "Au", "Au", "Au", "Au", "Au", "Au", "V", "V", "V", "Au", "Au", "Au"], "cartesian_positions_angstrom": [[-5.349, 0.122, -15.94], [-2.044, 3.679, -15.87], [-8.728, 3.699, -15.809], [-5.706, 4.436, -15.947], [-9.19, 1.008, -15.942], [-2.392, 1.027, -15.97], [-0.864, 6.133, -14.528], [-0.194, 2.07, -14.386], [-7.515, -0.915, -14.649], [-4.111, 2.582, -14.507], [-3.492, 5.321, -14.311], [-7.143, 2.216, -14.316], [-5.25, 0.336, -13.361], [-1.994, 5.742, -12.114], [-7.992, 2.32, -11.99], [-10.036, -1.206, -11.947], [-3.999, 2.364, -11.955], [-6.049, -1.209, -11.617], [-10.029, 3.425, -11.153], [-1.974, 3.484, -11.124], [-8.087, 0.016, -11.064], [-3.882, 0.01, -11.03], [-6.012, 3.383, -11.017], [-10.038, 3.465, -8.659], [-2.006, 3.486, -8.645], [-8.06, 0.014, -8.597], [-4.009, 0.017, -8.557], [-6.025, 3.498, -8.569], [-1.984, 1.171, -7.791], [-8.049, -2.315, -7.789], [-0.02, 4.644, -7.777], [-6.039, 1.164, -7.784], [-4.003, 4.632, -7.781], [-8.027, -2.317, -5.325], [-4.013, 4.634, -5.325], [-6.02, 1.158, -5.325], [0.0, 4.634, -5.325], [-2.007, 1.158, -5.325], [-6.02, -1.158, -4.506], [-2.007, 5.793, -4.506], [-4.013, 2.317, -4.506], [-8.027, 2.317, -4.506], [0.0, 2.317, -4.506], [-6.02, -1.158, -2.048], [-2.007, 5.793, -2.048], [-4.013, 2.317, -2.048], [-8.027, 2.317, -2.048], [0.0, 2.317, -2.048], [-4.013, 0.0, -1.229], [0.0, 6.951, -1.229], [-2.007, 3.476, -1.229], [-6.02, 3.476, -1.229], [-8.027, 0.0, -1.229], [-4.013, 0.0, 1.229], [0.0, 6.951, 1.229], [-2.007, 3.476, 1.229], [-6.02, 3.476, 1.229], [-8.027, 0.0, 1.229], [-2.007, 1.158, 2.048], [-8.027, -2.317, 2.048], [0.0, 4.634, 2.048], [-4.013, 4.634, 2.048], [-6.02, 1.158, 2.048], [-2.007, 1.158, 4.506], [-8.027, -2.317, 4.506], [0.0, 4.634, 4.506], [-4.013, 4.634, 4.506], [-6.02, 1.158, 4.506], [0.0, 2.317, 5.325], [-6.02, -1.158, 5.325], [-8.027, 2.317, 5.325], [-2.007, 5.793, 5.325], [-4.013, 2.317, 5.325], [-6.046, -1.195, 7.754], [-4.018, 2.335, 7.733], [-7.983, 2.296, 7.806], [-0.008, 2.309, 7.807], [-2.049, 5.82, 7.856], [-8.025, -0.046, 8.607], [-2.02, 3.478, 8.611], [-5.969, 3.465, 8.637], [-9.991, 3.451, 8.626], [-4.132, 0.046, 8.626], [-5.062, 3.178, 10.917], [-5.126, 0.494, 10.903], [-7.745, -0.138, 11.11], [-9.637, 3.513, 11.064], [-2.364, 3.638, 11.036], [-7.466, 2.264, 11.954], [-0.56, 2.051, 12.123], [-3.851, 5.495, 12.115], [-10.066, 1.366, 12.384], [-6.658, -2.012, 12.479], [-3.264, 1.503, 12.499], [-8.987, 3.788, 13.619], [-5.518, 0.332, 13.525], [-1.778, -0.523, 13.821], [-2.225, 3.797, 13.613], [-5.224, 2.954, 13.856], [-8.502, -0.535, 13.876], [-7.644, 1.826, 14.886], [-0.973, 1.815, 14.969], [-4.305, 5.301, 14.917], [-7.156, 4.454, 15.129], [-3.802, 0.977, 15.088], [-0.426, 4.451, 15.125], [-9.406, 3.382, 16.294], [-6.074, -0.065, 16.249], [-2.733, 3.42, 16.28], [-8.746, -0.704, 16.634], [-5.408, 2.778, 16.629], [-2.056, 6.247, 16.611], [-7.662, 1.728, 17.783], [-4.342, 5.197, 17.765], [-1.0, 1.721, 17.785], [-0.488, 4.36, 17.943], [-7.183, 4.363, 17.955], [-3.835, 0.886, 17.922], [-9.72, 3.221, 19.101], [-6.359, -0.248, 19.072], [-3.036, 3.226, 19.089], [-2.555, 5.868, 19.243], [-9.226, -1.093, 19.251], [-5.897, 2.398, 19.27], [-1.457, 1.335, 20.427], [-8.141, 1.311, 20.435], [-4.8, 4.819, 20.434], [-0.8, 4.213, 20.731], [-7.489, 4.16, 20.768], [-4.158, 0.771, 20.71], [-9.745, 3.147, 21.972], [-6.392, -0.372, 21.926], [-3.011, 3.179, 22.003], [-2.556, 5.857, 22.048], [-9.239, -1.144, 22.051], [-5.935, 2.293, 22.156]]}}, {"contact_face": "(110)", "contact_strains_percent": [4.6, -1.5], "area_angstrom2": 69.7, "formula": "Au44Ge73V19", "electron_barrier_eV": 0.6, "hole_barrier_eV": 0.05, "interface_energy_J_per_m2": 0.63, "rough_electron_barriers_at_the_semiconductors_upper_and_lower_faces_from_the_field_in_its_middle_eV": [0.79, 0.41], "k_mesh": [4, 4, 1], "largest_force_eV_per_angstrom": 0.072, "relaxation_settled": true, "thickest_mixed_layer_angstrom": 0.1, "contact_atoms": 63, "contact_atoms_over_3.6_angstrom_from_the_semiconductors": 45, "structure_from_the_learned_potential": {"lattice_angstrom": [[0.0, 6.951, 0.0], [-10.033, -3.476, 0.0], [0.143, -1.111, 39.387]], "species": ["V", "V", "Au", "Au", "Au", "V", "Au", "Au", "Au", "Au", "Au", "Au", "Au", "V", "Ge", "Ge", "Ge", "Ge", "Ge", "Ge", "Ge", "Ge", "Ge", "Ge", "Ge", "Ge", "Ge", "Ge", "Ge", "Ge", "Ge", "Ge", "Ge", "Ge", "Ge", "Ge", "Ge", "Ge", "Ge", "Ge", "Ge", "Ge", "Ge", "Ge", "Ge", "Ge", "Ge", "Ge", "Ge", "Ge", "Ge", "Ge", "Ge", "Ge", "Ge", "Ge", "Ge", "Ge", "Ge", "Ge", "Ge", "Ge", "Ge", "Ge", "Ge", "Ge", "Ge", "Ge", "Ge", "Ge", "Ge", "Ge", "Ge", "Ge", "Ge", "Ge", "Ge", "Ge", "Ge", "Ge", "Ge", "Ge", "Ge", "Ge", "Ge", "Au", "Ge", "Ge", "Au", "Au", "Au", "Au", "Au", "Au", "V", "V", "Au", "Au", "V", "Au", "Au", "Au", "V", "Au", "V", "V", "Au", "Au", "Au", "Au", "Au", "Au", "V", "V", "V", "Au", "Au", "Au", "Au", "Au", "Au", "V", "V", "V", "Au", "Au", "Au", "Au", "Au", "Au", "V", "V", "V", "Au", "Au", "Au"], "cartesian_positions_angstrom": [[-1.438, 4.518, -16.144], [-4.681, 0.997, -16.109], [-8.003, 0.12, -16.07], [-1.296, 0.215, -16.102], [-4.674, 3.704, -15.872], [-7.662, -2.574, -15.899], [-9.229, 2.344, -14.787], [-5.928, -1.002, -14.548], [-2.89, 2.055, -14.486], [-9.761, -1.755, -14.398], [-6.444, 2.129, -14.36], [-3.115, 5.928, -14.343], [-1.027, 4.085, -13.622], [-8.137, 0.107, -13.368], [-3.944, 2.273, -12.143], [-8.043, 2.316, -12.134], [-6.015, -1.165, -12.048], [-2.116, 5.783, -11.927], [0.002, 2.305, -11.87], [-5.987, 3.434, -11.258], [-0.032, 6.898, -11.165], [-4.089, 0.049, -11.097], [-2.085, 3.457, -11.004], [-7.985, -0.003, -10.936], [-6.003, 3.483, -8.736], [-0.002, 6.957, -8.679], [-4.015, -0.006, -8.632], [-2.006, 3.469, -8.562], [-8.008, 0.01, -8.509], [-8.009, -2.355, -7.81], [-4.027, 4.63, -7.792], [-5.981, 1.2, -7.789], [-2.007, 1.141, -7.786], [-0.012, 4.662, -7.781], [-8.027, -2.317, -5.325], [-4.013, 4.634, -5.325], [-6.02, 1.158, -5.325], [0.0, 4.634, -5.325], [-2.007, 1.158, -5.325], [-6.02, -1.158, -4.506], [-2.007, 5.793, -4.506], [-4.013, 2.317, -4.506], [-8.027, 2.317, -4.506], [0.0, 2.317, -4.506], [-6.02, -1.158, -2.048], [-2.007, 5.793, -2.048], [-4.013, 2.317, -2.048], [-8.027, 2.317, -2.048], [0.0, 2.317, -2.048], [-4.013, 0.0, -1.229], [0.0, 6.951, -1.229], [-2.007, 3.476, -1.229], [-6.02, 3.476, -1.229], [-8.027, 0.0, -1.229], [-4.013, 0.0, 1.229], [0.0, 6.951, 1.229], [-2.007, 3.476, 1.229], [-6.02, 3.476, 1.229], [-8.027, 0.0, 1.229], [-2.007, 1.158, 2.048], [-8.027, -2.317, 2.048], [0.0, 4.634, 2.048], [-4.013, 4.634, 2.048], [-6.02, 1.158, 2.048], [-2.007, 1.158, 4.506], [-8.027, -2.317, 4.506], [0.0, 4.634, 4.506], [-4.013, 4.634, 4.506], [-6.02, 1.158, 4.506], [0.0, 2.317, 5.325], [-6.02, -1.158, 5.325], [-8.027, 2.317, 5.325], [-2.007, 5.793, 5.325], [-4.013, 2.317, 5.325], [-9.958, -1.171, 7.698], [-1.974, 5.814, 7.77], [-6.06, -1.148, 7.808], [-8.079, 2.28, 7.817], [-4.016, 2.327, 7.888], [-1.889, 3.488, 8.552], [-4.005, -0.046, 8.616], [-0.024, 0.054, 8.659], [-6.116, 3.486, 8.672], [-8.044, -0.023, 8.735], [-0.992, 3.358, 10.871], [-0.614, 0.758, 10.939], [-3.809, -0.113, 11.068], [-6.781, 3.542, 11.078], [-8.499, -0.313, 11.17], [-5.419, 1.641, 12.079], [-1.992, 5.337, 12.104], [-9.112, 2.399, 12.221], [-6.043, -1.275, 12.256], [-2.705, 2.131, 12.39], [-0.393, 3.422, 13.449], [-6.963, 3.342, 13.582], [-4.157, 4.152, 13.676], [-7.555, 0.68, 13.699], [-3.799, -0.143, 13.644], [-0.72, 0.729, 13.758], [-8.371, -1.654, 14.724], [-1.676, 5.336, 14.912], [-8.862, 2.631, 14.987], [-5.049, 1.871, 14.949], [-5.54, -0.832, 14.98], [-2.158, 2.634, 15.004], [-6.656, 3.778, 16.265], [-9.937, 0.215, 16.184], [-3.271, 0.266, 16.273], [-7.27, 0.87, 16.514], [-0.545, 0.828, 16.544], [-3.916, 4.309, 16.503], [-8.369, -1.503, 17.774], [-1.682, 5.424, 17.785], [-5.047, 1.951, 17.825], [-5.499, -0.747, 17.836], [-8.799, 2.757, 17.918], [-2.12, 2.732, 17.824], [-6.37, 3.934, 19.113], [-9.698, 0.457, 19.063], [-3.021, 0.469, 19.1], [-3.415, 4.718, 19.148], [-6.769, 1.24, 19.18], [-0.092, 1.243, 19.208], [-4.582, 2.381, 20.5], [-7.933, -1.11, 20.464], [-1.212, 5.861, 20.433], [-5.153, -0.637, 20.653], [-8.533, 2.936, 20.816], [-1.858, 2.909, 20.635], [-6.316, 4.058, 22.052], [0.319, 4.075, 21.977], [-3.051, 0.616, 22.056], [-3.435, 4.712, 22.103], [-6.747, 1.202, 22.003], [-0.142, 1.334, 22.095]]}, "structure_relaxed_in_r2scan": {"lattice_angstrom": [[0.0, 6.951, 0.0], [-10.033, -3.476, 0.0], [0.176, -1.1, 39.204]], "species": ["V", "V", "Au", "Au", "Au", "V", "Au", "Au", "Au", "Au", "Au", "Au", "Au", "V", "Ge", "Ge", "Ge", "Ge", "Ge", "Ge", "Ge", "Ge", "Ge", "Ge", "Ge", "Ge", "Ge", "Ge", "Ge", "Ge", "Ge", "Ge", "Ge", "Ge", "Ge", "Ge", "Ge", "Ge", "Ge", "Ge", "Ge", "Ge", "Ge", "Ge", "Ge", "Ge", "Ge", "Ge", "Ge", "Ge", "Ge", "Ge", "Ge", "Ge", "Ge", "Ge", "Ge", "Ge", "Ge", "Ge", "Ge", "Ge", "Ge", "Ge", "Ge", "Ge", "Ge", "Ge", "Ge", "Ge", "Ge", "Ge", "Ge", "Ge", "Ge", "Ge", "Ge", "Ge", "Ge", "Ge", "Ge", "Ge", "Ge", "Ge", "Ge", "Au", "Ge", "Ge", "Au", "Au", "Au", "Au", "Au", "Au", "V", "V", "Au", "Au", "V", "Au", "Au", "Au", "V", "Au", "V", "V", "Au", "Au", "Au", "Au", "Au", "Au", "V", "V", "V", "Au", "Au", "Au", "Au", "Au", "Au", "V", "V", "V", "Au", "Au", "Au", "Au", "Au", "Au", "V", "V", "V", "Au", "Au", "Au"], "cartesian_positions_angstrom": [[-1.427, 4.52, -16.055], [-4.701, 0.974, -16.036], [-8.054, 0.101, -16.035], [-1.336, 0.21, -16.052], [-4.685, 3.684, -15.811], [-7.721, -2.59, -15.853], [-9.29, 2.325, -14.706], [-5.968, -1.043, -14.528], [-2.9, 2.011, -14.408], [-9.801, -1.712, -14.387], [-6.51, 2.132, -14.371], [-3.166, 5.955, -14.276], [-1.122, 4.084, -13.515], [-8.154, 0.065, -13.399], [-3.93, 2.307, -12.098], [-8.07, 2.342, -12.138], [-6.022, -1.13, -12.024], [-2.143, 5.808, -11.866], [0.002, 2.308, -11.836], [-6.001, 3.461, -11.25], [-0.048, 6.906, -11.117], [-4.111, 0.078, -11.054], [-2.078, 3.469, -10.948], [-7.993, 0.035, -10.936], [-6.002, 3.487, -8.727], [-0.008, 6.964, -8.643], [-4.023, 0.011, -8.601], [-2.003, 3.485, -8.515], [-8.017, 0.007, -8.495], [-8.008, -2.359, -7.808], [-4.034, 4.639, -7.788], [-5.994, 1.202, -7.785], [-2.008, 1.147, -7.778], [-0.005, 4.665, -7.771], [-8.027, -2.317, -5.325], [-4.013, 4.634, -5.325], [-6.02, 1.158, -5.325], [0.0, 4.634, -5.325], [-2.007, 1.158, -5.325], [-6.02, -1.158, -4.506], [-2.007, 5.793, -4.506], [-4.013, 2.317, -4.506], [-8.027, 2.317, -4.506], [0.0, 2.317, -4.506], [-6.02, -1.158, -2.048], [-2.007, 5.793, -2.048], [-4.013, 2.317, -2.048], [-8.027, 2.317, -2.048], [0.0, 2.317, -2.048], [-4.013, 0.0, -1.229], [0.0, 6.951, -1.229], [-2.007, 3.476, -1.229], [-6.02, 3.476, -1.229], [-8.027, 0.0, -1.229], [-4.013, 0.0, 1.229], [0.0, 6.951, 1.229], [-2.007, 3.476, 1.229], [-6.02, 3.476, 1.229], [-8.027, 0.0, 1.229], [-2.007, 1.158, 2.048], [-8.027, -2.317, 2.048], [0.0, 4.634, 2.048], [-4.013, 4.634, 2.048], [-6.02, 1.158, 2.048], [-2.007, 1.158, 4.506], [-8.027, -2.317, 4.506], [0.0, 4.634, 4.506], [-4.013, 4.634, 4.506], [-6.02, 1.158, 4.506], [0.0, 2.317, 5.325], [-6.02, -1.158, 5.325], [-8.027, 2.317, 5.325], [-2.007, 5.793, 5.325], [-4.013, 2.317, 5.325], [-9.977, -1.182, 7.698], [-1.967, 5.8, 7.772], [-6.049, -1.155, 7.804], [-8.081, 2.306, 7.816], [-3.991, 2.324, 7.888], [-1.879, 3.478, 8.58], [-3.997, -0.05, 8.576], [-0.032, 0.046, 8.652], [-6.082, 3.476, 8.64], [-8.046, -0.018, 8.647], [-0.838, 3.295, 10.846], [-0.681, 0.706, 10.932], [-3.748, -0.124, 11.006], [-6.672, 3.52, 11.05], [-8.318, -0.113, 11.087], [-5.452, 1.541, 12.009], [-2.035, 5.228, 12.044], [-9.223, 2.352, 12.283], [-6.076, -1.295, 12.289], [-2.745, 2.145, 12.378], [-0.45, 3.393, 13.422], [-7.029, 3.324, 13.506], [-4.194, 4.169, 13.679], [-7.578, 0.679, 13.729], [-3.79, -0.148, 13.537], [-0.759, 0.736, 13.747], [-8.38, -1.664, 14.739], [-1.703, 5.321, 14.839], [-8.908, 2.664, 14.984], [-5.04, 1.837, 14.856], [-5.605, -0.826, 14.98], [-2.196, 2.668, 14.99], [-6.644, 3.728, 16.182], [-9.956, 0.233, 16.135], [-3.284, 0.239, 16.182], [-7.291, 0.891, 16.504], [-0.586, 0.867, 16.521], [-3.955, 4.35, 16.494], [-8.372, -1.534, 17.655], [-1.673, 5.404, 17.662], [-5.013, 1.928, 17.686], [-5.54, -0.723, 17.818], [-8.848, 2.764, 17.865], [-2.178, 2.753, 17.797], [-6.355, 3.893, 18.988], [-9.702, 0.43, 18.965], [-3.014, 0.436, 18.983], [-3.456, 4.721, 19.135], [-6.815, 1.249, 19.163], [-0.099, 1.26, 19.159], [-4.584, 2.336, 20.386], [-7.917, -1.135, 20.331], [-1.218, 5.828, 20.312], [-5.174, -0.622, 20.597], [-8.544, 2.943, 20.701], [-1.882, 2.907, 20.568], [-6.317, 4.039, 21.927], [0.337, 4.094, 21.863], [-3.017, 0.579, 21.935], [-3.438, 4.704, 22.001], [-6.764, 1.202, 21.923], [-0.145, 1.338, 21.972]]}}], "notes_on_the_results": {"notes": ["at hole barriers under 0.02 eV the Fermi level is inside r²SCAN's own valence band, whose holes may hold the barrier up", "in 1 of its 3 cells the two crystals have mixed, so the interface isn't abrupt: the barrier there is that of the mixed layer found, and not of the contact's own crystal and face, and the interface energy includes the heat of that reaction, as far as this thin cell and short search let it go"]}, "run_times": ["structure search with the learned potential PET-MAD, 4 runs (107 to 136 atoms): 592 to 910 s each on 16 vCPUs (AMD EPYC).", "r²SCAN relaxation in our DFT code, 3 runs (135 to 136 atoms): 365 to 466 s each on 16 vCPUs (AMD EPYC, Intel Xeon).", "r²SCAN single point in our DFT code (135 atoms): 315 s on 60 vCPUs (AMD EPYC).", "r²SCAN single point in our DFT code, 2 runs (136 atoms): 154 to 516 s each on 60 vCPUs (AMD EPYC)."]}